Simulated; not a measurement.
{"formula": "La2Co2P2N", "space_group": "C2/m", "property": "magnetic ground state among collinear orders", "method": {"name": "r²SCAN", "program": "dft", "known_error": "On metals of V to Ni other than oxides and halides in our tests, it told rightly whether a magnet has a net moment or is an antiferromagnet in 82 of 96, made strong magnets' net moments 14% too large on average, and gave moments to 13 of 22 that have no magnetic order. Its competing phases and elements may have used any of our builds. Put on one zero, their energies agreed within 0.13 meV per atom in nine of ten, but about one magnetic run in fifty ended in another state."}, "notes": ["The moments are spins alone, and a site's is that within a sphere whose radius is about 0.4 of its atom's shortest bond.", "Moments that are too large can reverse the polarisation's sign, as they do in iron.", "In our tests r²SCAN made most magnetic metals' net moments too large, a few by over half. A weak moment can be several times too large, and even a large one may not be real.", "r²SCAN puts the magnetic metals Cr, Fe and Co too low in energy beside many of their compounds, so this crystal's energy above the hull may be too high."], "caution": "Some of these results are doubtful; see the notes after them.", "values": {"magnetic_order": "ferromagnetic", "kind_of_order_is_decided_in_this_method": false, "net_moment_μB_per_formula_unit": 2.69, "magnetisation_T": 0.26, "site_moments_μB": {"Co": 1.14, "P": 0.04, "N": 0.16}, "spin_polarisation_at_fermi_level_percent": -8, "list_of_orders": [{"order": "parallel spins", "energy_meV_per_magnetic_atom": 0}, {"order": "spins opposed in none of the Co–Co pairs at 2.78 Å, none at 3.80 Å, all at 5.52 Å and all at 5.90 Å", "energy_meV_per_magnetic_atom": 1.2}, {"order": "spins opposed in half of the Co–Co pairs at 2.78 Å, 2/3 at 3.80 Å, half at 5.52 Å and none at 5.90 Å", "energy_meV_per_magnetic_atom": 2.5}, {"order": "spins opposed in half of the Co–Co pairs at 2.78 Å, 2/3 at 3.80 Å, half at 5.52 Å and all at 5.90 Å", "energy_meV_per_magnetic_atom": 4.8}, {"order": "spins opposed in half of the Co–Co pairs at 2.78 Å, all at 3.80 Å, half at 5.52 Å and all at 5.90 Å", "energy_meV_per_magnetic_atom": 60}]}, "structure": {"cell": {"a": 11.051, "b": 3.801, "c": 6.834, "beta": 124.49}, "sites": [["La", "4i", 0.4485, 0, 0.707], ["Co", "4i", 0.1945, 0, 0.0775], ["P", "4i", 0.1905, 0, 0.7419], ["N", "2a", 0, 0, 0]], "relaxed_in": "r²SCAN", "starting_structure": "a calculated one from the Alexandria database"}, "ground_state": {"method": "r²SCAN", "program": "dft", "energy_above_hull_meV_per_atom": 154}, "notes_on_the_results": {"notes": ["By their coarse meshes of k-points, the list's energies can be several meV off.", "The polarisation is averaged over about 0.1 eV, and is negative since it favours the minority spin.", "The magnetic order is undecided, since the lowest states are too close to rank with confidence. One of them has opposed spins and no net moment, and the values are for another. The pairs that N bridges at over 140° are Co–N–Co at 3.80 Å (180°).", "This is the lowest state found from 14 collinear starts. The list's distances and energies, per Co, are from rougher runs with fewer k-points, on the structure relaxed from parallel spins. With the two compared states relaxed and with the full k-points, the best other state (spins opposed in half of the pairs at 2.78 Å, 2/3 at 3.80 Å, half at 5.52 Å and all at 5.90 Å) lies 0.4 meV per Co higher. The list leaves out further states, from +29 up.", "By our own fit to the orders' energies, the couplings compete. So a non-collinear order, which this search leaves out, may be lower."]}}